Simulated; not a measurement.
{"formula": "MnF2", "space_group": "P4_2/mnm", "property": "the electronic and static permittivities, Born charges and optical vibrations at Γ", "method": {"name": "the dielectric response, starting from the crystal as relaxed in r²SCANh", "program": "our DFT code", "run_in": "PBEsol+U", "as_run": ["Perturbation theory here doesn't take r²SCANh with spin, so the crystal was relaxed again in PBEsol+U, with a U of 3.9 eV on Mn. Its cell is then 2.2% larger, and its gap on the k-mesh is 3.46 eV."], "in_general": "Perturbation theory gives the electronic permittivity and Born charges, without dispersion corrections. Where it can't take the ground state's functional, the crystal is relaxed in another. Harmonic vibrations give the ions' part. Against measurements, r²SCAN's electronic permittivity was typically 5% off (HSE06's 2%), at worst 31% high or 66% low, and the top frequency 3%. Across 120 crystals, r²SCAN's static permittivity was typically 4% off below 20, and 21% above. Our DFT code gives the electrons' response and force constants. A repeat uses VASP. Our own scripts take slopes where VASP gives only forces or Berry phases, impose symmetry and sum rules, find the modes, and apply Gonze and Lee's formulas.", "caveats": ["In our tests on other crystals, without a U, PBEsol's electronic permittivity was typically 10% above measurement, and more at narrow gaps."]}, "notes": ["Our DFT code calculated the response to a field and the vibrations at Γ by perturbation theory in PBEsol+U, for the relaxed crystal, in its magnetic order."], "values": {"electronic_permittivity": 2.48, "static_permittivity": 7.8, "refractive_index": 1.575, "birefringence": 0.033, "lowest_optical_vibration_at_Γ_in_cm⁻¹": 53, "highest_vibration_at_Γ_without_the_longitudinal_shift_in_cm⁻¹": 464, "highest_vibration_at_Γ_with_the_longitudinal_shift_in_cm⁻¹": 480}, "structure": {"cell": {"a": 4.862, "c": 3.293}, "sites": [["Mn", "2a", 0, 0, 0], ["F", "4f", 0.3042, 0.3042, 0]], "relaxed_in": "r²SCANh", "starting_structure": "a measured one from the Crystallography Open Database"}, "notes_on_the_results": {"notes": ["Perturbation theory here doesn't take r²SCANh with spin, so the crystal was relaxed again in PBEsol+U, with a U of 3.9 eV on Mn. Its cell is then 2.2% larger, and its gap on the k-mesh is 3.46 eV. In our tests on other crystals, without a U, PBEsol's electronic permittivity was typically 10% above measurement, and more at narrow gaps.", "Electronic permittivity ε∞, with the ions held: 2.44 in the plane of a and b and 2.55 along c, with a mean of 2.48. Well below the gap and above the vibrations, the mean gives a refractive index of 1.575, and the birefringence is 0.033, with the higher index for a field along c.", "Born charges in e, as means over directions: Mn +2.35 (principal values +2.09, +2.43 and +2.53), F −1.17 (principal values −1.57, −1.26 and −0.69).", "Static permittivity, with the ions free and the cell held: 8.20 in the plane of a and b and 7.09 along c, with a mean of 7.83. Of the 5.35 that the ions add to the mean, 2.57 comes from the vibration at 146 cm⁻¹ (kinetic energy 75% F and 25% Mn), 1.51 from that at 278 cm⁻¹ (59% F and 41% Mn) and 1.21 from that at 348 cm⁻¹ (82% F and 18% Mn). The polar vibrations' mean frequency, weighted by what each adds and taken over inverse squares, is 188 cm⁻¹.", "Optical vibrations at Γ, without the longitudinal shift, in cm⁻¹: 53, 113, 146* (×2), 211, 234 (×2), 249* (×2), 278*, 316, 325, 348* (×2), 464. Those marked * are infrared-active. The lowest one's kinetic energy is 100% F, and the highest one's 100% F. With the field that a long polar wave brings, the highest frequency in any direction is 480 cm⁻¹, and that vibration's kinetic energy is 70% F and 30% Mn."]}, "run_times": {"this_calculation": ["Our DFT code, PBEsol+U single point, 2 runs (6 atoms, spin-polarised): 5 s (175 k-points) and 12 s (448 k-points) on 4 vCPUs (Intel Xeon).", "Our DFT code, PBEsol+U relaxation (6 atoms, 175 k-points, spin-polarised, 6 steps): 29 s on 4 vCPUs (Intel Xeon).", "Our DFT code, PBEsol+U single point with band energies, 2 runs (6 atoms, 448 k-points, spin-polarised): 15 s (bands at 39 k-points) and 22 s (bands at 141 k-points) on 4 vCPUs (Intel Xeon).", "Our DFT code, PBEsol+U DFPT Γ-point phonons, permittivity and Born charges with their ground state (6 atoms, 175 k-points, spin-polarised): 35 s on 16 vCPUs (Intel Xeon).", "Together these used 15 vCPU-minutes."]}}